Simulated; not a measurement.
{"title": "HF breaking the last Si–Ge back bond of (*Ge)SiH₂Cl, on Ge(111), with one H on each top Ge atom", "sort": "cleavage of the last back bond", "process": "chemical etching, by neutral molecules or atoms in a vacuum, with no ions, light or solvent", "equation": "(*Ge)SiH₂Cl + HF(g) → *GeH + SiH₂ClF(g)", "notation": "A star marks an atom that is bound to the rest of the solid, a dot a dangling bond, and (g) one molecule or atom in the gas.", "surface": "Ge(111), with one H on each top Ge atom. In place of one H, a further Si atom with H, H and Cl was bound to the surface.", "molecules": ["HF, hydrogen fluoride"], "series": [{"series": "A molecule breaks one of a surface atom's bonds (the proton's relay: none; the surface: Ge(111), with one H on each top Ge atom; the site: 1; the bond: to *Ge (a back bond); the atom's end groups: H₂Cl; the atom's bonds to the solid: 1; the added atom: Si)", "what_changes": "the etchant", "here": "HF"}, {"series": "A molecule breaks one of a surface atom's bonds (the etchant: HF; the surface: Ge(111), with one H on each top Ge atom; the site: 1; the bond: to *Ge (a back bond); the atom's end groups: H₂Cl; the atom's bonds to the solid: 1; the added atom: Si)", "what_changes": "the proton's relay", "here": "none"}, {"series": "A molecule breaks one of a surface atom's bonds (the etchant: HF; the proton's relay: none; the surface: Ge(111), with one H on each top Ge atom; the site: 1; the bond: to *Ge (a back bond); the atom's bonds to the solid: 1; the added atom: Si)", "what_changes": "the atom's end groups", "here": "H₂Cl"}], "method": {"slab": "The slab was cut from the bulk crystal, with 3 bilayers and an H-capped back. The lowest bilayer and its H are held. For this record DFT relaxed all but the 27 held atoms of the slab's 75 (Ge₅₄SiH₁₉Cl), in a periodic cell of 12.00 by 12.00 Å at 120° (1.25 nm²) that is 27.5 Å high. The cell's sides and the held atoms' places were set beforehand, with our DFT code, another plane-wave PAW code.", "dft": "Plane-wave PAW DFT in VASP 6.6.1, with a cutoff of 500 eV, a 2×2 mesh of k-points shifted from Γ by 0.5 and 0.5 of a step, Gaussian smearing of 0.01 eV and a dipole correction. Each gas is one molecule in a box, at the same cutoff. The PAW datasets are VASP's Cl_h, F_GW_new, Ge_GW, Ge_d, H_GW and Si, whose projectors are applied in real space on slabs. Of an element's two, the one with the d shell as valence is for its atoms in the bonds that the search named, those that leave, those bound to N, O or F before the step, and a gas's. Structures were converged on r²SCAN+rVV10's own forces, to 0.045 eV/Å unless a doubt says otherwise, by our optimiser, in which a learned potential only chooses the next point. Each energy is then a single point from a fresh start, with its total moment held at a whole number. Where a closed shell on a slab had orbitals that polarise easily, or a narrow gap, a start with opposed moments was tried too, and a triplet if that won, if the gap was narrow or, in r²SCAN+rVV10, if one atom had filled and empty levels close together. A molecule with a small gap was tried at other total moments. Other methods began from r²SCAN+rVV10's moments, and on a slab kept an open shell's total. The lowest state is given, and that search can miss a lower one. The values in HSE06-D3(BJ), rev-vdW-DF2 and RPBE are such single points on r²SCAN+rVV10's structures, and not those methods' own minima or saddles. RPBE has no dispersion term, so can put a state that dispersion binds, as it does a large adsorbed molecule, far too high. Short launches in RPBE start each run, seed its spins, and print the charges of r²SCAN+rVV10's orbitals, which they then hold still. Their energies and forces, of which VASP can warn, aren't used. HSE06's exact exchange is on VASP's coarser grid (PRECFOCK = Fast), which by an estimate puts about 1% of such cases off by 0.02 to 0.05 eV, or over 10% of a small value.", "search": "Paths were searched with the potential PET-MAD (PET-MAD-S 1.6, learned from r²SCAN without spin), with D3(BJ) added. From 1 choice of reacting atoms it relaxed 112 poses with the bonds half made, tried to climb from 16 of them to saddles, and drove the bonds from 10 other starts, and found 22 paths, repeats included. 4 of the lowest paths were then tried in DFT. The record gives one that runs downhill from the gas if there is one, and otherwise the lowest, preferring those without side reactions. Each saddle has a negative curvature in DFT, and was followed down on both sides. A lower path, or another reaction altogether, may exist. Any barrier between the gas and the path's start wasn't searched for in DFT. Beside those counts, a second search from 35 new starts, with another learned potential, offered DFT two further paths. The path that is given came from it. The lowest product was also sought by a second search, from new starts.", "clusters": "A value “on a cluster” is the slab's in HSE06-D3(BJ), plus the named method's less HSE06-D3(BJ)'s on H12ClFGe4Si, which is cut from each structure around the reacting atoms, with H on its 9 cut bonds. A gas is its own cluster. Those runs are PySCF's, all-electron and scalar-relativistic (X2C), with density fitting and no counterpoise correction. The functionals are in x2c-TZVPPall with added diffuse functions, and the VV10 and rVV10 terms are evaluated on densities that were converged without them. CCSD(T) is on restricted Hartree–Fock orbitals in x2c-TZVPPall, with a frozen core, and without the empty natural orbitals that MP2 and HSE06 hardly fill. MP2 adds those orbitals and the step to x2c-QZVPPall with diffuse functions, without extrapolating. Whatever the cluster leaves out, such as most of a molecule's binding by dispersion, stays the hybrid's. As a test of the cut, the change from r²SCAN+rVV10 to HSE06-D3(BJ) in the barrier differs by 0.01 eV between cluster and slab, or 1% of that value. In six steps of deposition, ωB97M-V's values on a cluster lay a mean 0.07 eV (6%) from its values on the whole slab in our DFT code, mostly binding more, and 0.19 eV (25%) for one adsorption.", "zero_point_terms": "They are harmonic, from the vibrations of 10 atoms at and around the reacting bonds, with all the others held. DFT's are from central differences of 0.03 Å, which soften the turning of an X–H, so that a free H₂'s or HF's reads up to about 200i cm⁻¹. "}, "known_errors": ["Where 17 saddles from the same search were set against experiments, mostly for small molecules on silicon and metals, r²SCAN+rVV10's energy from the gas was off by 0.38 eV on average (70% of their mean size), and too low in 16. Against seven measured activation energies of eliminations from silanes, halodisilanes and germanes in the gas, r²SCAN+rVV10 with zero-point terms was off by 0.18 eV on average (8%), and missed our mark on the changes between like reactions (0.28 eV off, or about 100% of their mean size). On those molecules ωB97M-V (7%) and CCSD(T) (5%) met our marks. The highest step of one atom's removal didn't predict the measured activation energies of eight whole etches of Si and SiO₂, and missed our mark. Three of those, all by halogens or their atoms, had a stage for which no path to a stable product was found, and the other five were off by 0.8 eV on average (about 80%). These checks, and any counts of repeated searches, are from calculations in our DFT code, another code. The quickest 26 of 28 steps that were searched afresh in both codes had the same sort of outcome, though in one a search found only a part of the path. Their r²SCAN+rVV10 barriers and other energies differed by a mean 0.018 eV (under 2%), and by at most 0.05 eV but for two reaction energies (0.13 and 0.28 eV), whose searches probably found different products. The other 2 weren't compared.", "In a random 44 steps with a whole barrier, a harder search from another seed moved that by a mean 0.04 eV (3%), and lowered no highest saddle by over 0.05 eV, but in two it found only a barrier 0.3 or 0.5 eV (5 or 48%) higher. Of eight with a partial or stray path, it lowered one by 1.05 eV (75% of those barriers' mean). Of 11 with no barrier, it gave a saddle in one. ", "Energies are electronic ones, extrapolated to no smearing, with no zero-point, thermal or entropy terms and no spin–orbit coupling. They hold for this slab and coverage, and the slab's size wasn't varied for this case."], "reacting_bonds": {"mechanism_searched": "The reacting Si atom gains F, and the Ge atom from which it parts gains H.", "site_and_mechanism": "directly", "bonds_to_form": ["Si72–F76", "Ge46–H77"], "bonds_to_break": ["F76–H77", "Si72–Ge46"]}, "outcome": "One saddle was found on the path.", "values": [{"quantity": "barrier", "definition": "The energy of the saddle less that of the path's start.", "eV": {"r²SCAN+rVV10": 1.48, "CCSD(T) on a cluster": 1.81, "HSE06-D3(BJ)": 1.65, "rev-vdW-DF2": 1.44, "RPBE": 1.57, "ωB97M-V on a cluster": 1.68}, "agreement": "The slab's 3 methods with dispersion span 0.21 eV, or 14% of r²SCAN+rVV10's value.", "zero_point_term_to_add_eV": {"r²SCAN+rVV10": -0.1}}, {"quantity": "saddle's energy from the gas", "definition": "The energy of the saddle less that of the reactants apart. It's negative where the saddle lies below the gas's level.", "eV": {"r²SCAN+rVV10": 1.23, "CCSD(T) on a cluster": 1.63, "HSE06-D3(BJ)": 1.43, "rev-vdW-DF2": 1.21, "RPBE": 1.52, "ωB97M-V on a cluster": 1.48}, "agreement": "The slab's 3 methods with dispersion agree on the sign, and span 0.22 eV, or 18% of r²SCAN+rVV10's value. RPBE, without dispersion, has the same sign as r²SCAN+rVV10.", "zero_point_term_to_add_eV": {"r²SCAN+rVV10": -0.06}}, {"quantity": "reverse barrier", "definition": "The energy of the saddle less that of the path's end.", "eV": {"r²SCAN+rVV10": 2.4, "CCSD(T) on a cluster": 2.75, "HSE06-D3(BJ)": 2.37, "rev-vdW-DF2": 2.23, "RPBE": 2.46, "ωB97M-V on a cluster": 2.63}, "agreement": "The slab's 3 methods with dispersion span 0.17 eV, or 7% of r²SCAN+rVV10's value.", "zero_point_term_to_add_eV": {"r²SCAN+rVV10": -0.09}}, {"quantity": "adsorption energy", "definition": "The energy of the path's start less that of the reactants apart. It's negative where the gas binds, before it reacts. Only places near the reacting sites were searched.", "eV": {"r²SCAN+rVV10": -0.25, "CCSD(T) on a cluster": -0.18, "HSE06-D3(BJ)": -0.22, "rev-vdW-DF2": -0.23, "RPBE": -0.04, "ωB97M-V on a cluster": -0.2}, "agreement": "The slab's 3 methods with dispersion agree on the sign, and span 0.03 eV, or 12% of r²SCAN+rVV10's value. RPBE, without dispersion, has the same sign as r²SCAN+rVV10.", "zero_point_term_to_add_eV": {"r²SCAN+rVV10": 0.05}}, {"quantity": "reaction energy", "definition": "The energy of the products apart less that of the reactants apart. It's negative where the step releases energy. The surface after was relaxed from this path's end, and may not be in its lowest form.", "eV": {"r²SCAN+rVV10": -0.96, "CCSD(T) on a cluster": -0.88, "HSE06-D3(BJ)": -0.66, "rev-vdW-DF2": -0.82, "RPBE": -1.12, "ωB97M-V on a cluster": -0.89}, "agreement": "The slab's 3 methods with dispersion agree on the sign, and span 0.30 eV, or 31% of r²SCAN+rVV10's value. RPBE, without dispersion, has the same sign as r²SCAN+rVV10.", "zero_point_term_to_add_eV": {"r²SCAN+rVV10": 0.02}}, {"quantity": "reaction energy before anything leaves", "definition": "The energy of the path's end less that of the reactants apart.", "eV": {"r²SCAN+rVV10": -1.16, "CCSD(T) on a cluster": -1.12, "HSE06-D3(BJ)": -0.94, "rev-vdW-DF2": -1.01, "RPBE": -0.94, "ωB97M-V on a cluster": -1.15}, "agreement": "The slab's 3 methods with dispersion agree on the sign, and span 0.22 eV, or 19% of r²SCAN+rVV10's value. RPBE, without dispersion, has the same sign as r²SCAN+rVV10.", "zero_point_term_to_add_eV": {"r²SCAN+rVV10": 0.03}}, {"quantity": "desorption energy of what leaves", "definition": "The energy of the products apart less that of the path's end. It includes the surface's relaxation afterwards, and no barrier to it was searched for.", "eV": {"r²SCAN+rVV10": 0.2, "CCSD(T) on a cluster": 0.24, "HSE06-D3(BJ)": 0.28, "rev-vdW-DF2": 0.2, "RPBE": -0.18, "ωB97M-V on a cluster": 0.26}, "agreement": "The slab's 3 methods with dispersion agree on the sign, and span 0.08 eV, or 40% of r²SCAN+rVV10's value. RPBE, without dispersion, has the opposite sign to r²SCAN+rVV10.", "zero_point_term_to_add_eV": {"r²SCAN+rVV10": -0.02}}], "rate_constants": {"about": "log₁₀ of rates in s⁻¹ over one saddle at one site, by harmonic transition-state theory. Each takes its method's energies, and r²SCAN+rVV10's quantum vibrations of the atoms that the zero-point terms cover, with those under 50 cm⁻¹ raised to that. The spread is that of the methods with dispersion. It isn't the whole error, since tunnelling, other paths, anharmonic motion and the other atoms' entropy are left out. None is given where a barrier is too low for the theory, or from a molecule that the method binds by under 3kT. They haven't been checked against measurements, and aren't rates of growth or etching.", "tables": [{"of": "From the gas over the saddle. It's for a free site and an ideal gas at 1 Torr, and holds while adsorbed molecules mostly desorb again. None is given where they would mostly fill the site.", "rates": [{"celsius": 25, "log10_per_second": {"r²SCAN+rVV10": -17.0, "CCSD(T) on a cluster": -23.7, "HSE06-D3(BJ)": -20.4, "rev-vdW-DF2": -16.7, "RPBE": -21.9, "ωB97M-V on a cluster": -21.2}, "spread_in_decades": 7.0}, {"celsius": 250, "log10_per_second": {"r²SCAN+rVV10": -8.6, "CCSD(T) on a cluster": -12.4, "HSE06-D3(BJ)": -10.5, "rev-vdW-DF2": -8.4, "RPBE": -11.4, "ωB97M-V on a cluster": -11.0}, "spread_in_decades": 4.0}, {"celsius": 600, "log10_per_second": {"r²SCAN+rVV10": -4.0, "CCSD(T) on a cluster": -6.3, "HSE06-D3(BJ)": -5.1, "rev-vdW-DF2": -3.9, "RPBE": -5.7, "ωB97M-V on a cluster": -5.4}, "spread_in_decades": 2.4}]}, {"of": "From the path's start over the saddle. The molecule can desorb instead, so this doesn't rank gases by how readily they react.", "rates": [{"celsius": 25, "log10_per_second": {"r²SCAN+rVV10": -11.6, "CCSD(T) on a cluster": -17.1, "HSE06-D3(BJ)": -14.4, "rev-vdW-DF2": -10.9, "RPBE": null, "ωB97M-V on a cluster": -15.0}, "spread_in_decades": 6.2}, {"celsius": 250, "log10_per_second": {"r²SCAN+rVV10": -1.7, "CCSD(T) on a cluster": null, "HSE06-D3(BJ)": -3.3, "rev-vdW-DF2": -1.3, "RPBE": null, "ωB97M-V on a cluster": -3.6}}]}, {"of": "Backwards from the path's end over the saddle. The molecule can desorb instead, so this doesn't rank gases by how readily they react.", "rates": [{"celsius": 25, "log10_per_second": {"r²SCAN+rVV10": -27.0, "CCSD(T) on a cluster": -33.0, "HSE06-D3(BJ)": -26.5, "rev-vdW-DF2": -24.1, "RPBE": null, "ωB97M-V on a cluster": -31.0}, "spread_in_decades": 8.9}, {"celsius": 250, "log10_per_second": {"r²SCAN+rVV10": -10.1, "CCSD(T) on a cluster": -13.5, "HSE06-D3(BJ)": -9.8, "rev-vdW-DF2": -8.5, "RPBE": null, "ωB97M-V on a cluster": -12.4}, "spread_in_decades": 5.0}, {"celsius": 600, "log10_per_second": {"r²SCAN+rVV10": null, "CCSD(T) on a cluster": -3.1, "HSE06-D3(BJ)": -0.9, "rev-vdW-DF2": null, "RPBE": null, "ωB97M-V on a cluster": -2.4}}]}]}, "notes": ["A separate search over sites and conformers found no product of this equation alone that lies more than 0.05 eV below this path's."], "states": {"about": "All of these are r²SCAN+rVV10's, unless a key names another method. An atom's number is its place in the cell, and a bonded neighbour is any atom within about 1.3 times the sum of the covalent radii, which at a saddle can be a mere contact. Energies count from the surface before the step, with any arriving gas far away. An imaginary wavenumber is from DFT's curvature along a direction that the optimiser's model gave, so its size is roughly a lower limit. Stiff vibrations are the harmonic ones above 1300 cm⁻¹, of the atoms around the reacting bonds alone. A slab's gap and edges are those of the whole thin slab at its k-points, surface states and underside included, so they aren't the material's own. Those points omit Γ, so they can overstate even the slab's gap, and serve only to compare states. Where a molecule has no bound empty level, its LUMO is a state of its box. The dipole is the whole cell's, and is positive where its positive end is on top. Bader's charges are left out where their basins were doubtful, and on a slab with covalent bonds between like atoms, where their signs can mislead. Hirshfeld's are on another scale, and are usually several times smaller. ", "in_order": [{"state": "the surface before the step", "is": "a minimum", "lengths_Å": {"Si72–Ge46": 2.37}, "stiff_vibrations_per_cm": [2207, 2221], "bonded_neighbours_Å": {"Ge46": "Si72 2.37, Ge39 2.44, Ge40 2.44, Ge37 2.44", "Si72": "H73 1.48, H74 1.48, Cl75 2.06, Ge46 2.37"}, "hirshfeld_charges_e": {"Ge46": -0.01, "Si72": 0.24}, "gap_eV": {"r²SCAN+rVV10": 1.49, "HSE06-D3(BJ)": 1.82}, "band_edges_from_the_vacuum_eV": {"r²SCAN+rVV10": {"highest_filled": -4.82, "lowest_empty": -3.33}, "HSE06-D3(BJ)": {"highest_filled": -5.01, "lowest_empty": -3.19}}, "dipole_e_Å": -0.09}, {"state": "the arriving gas", "is": "a molecule of HF", "lengths_Å": {"F76–H77": 0.92}, "stiff_vibrations_per_cm": [4055], "bonded_neighbours_Å": {"F76": "H77 0.92", "H77": "F76 0.92"}, "hirshfeld_charges_e": {"F76": -0.22, "H77": 0.22}, "homo_lumo_gap_eV": {"r²SCAN+rVV10": 9.72, "HSE06-D3(BJ)": 10.73}}, {"state": "the path's start", "is": "a minimum", "energy_eV": -0.25, "lengths_Å": {"Si72–F76": 3.67, "Ge46–H77": 4.31, "F76–H77": 0.93, "Si72–Ge46": 2.37}, "stiff_vibrations_per_cm": [2209, 2227, 3763], "bonded_neighbours_Å": {"Ge46": "Si72 2.37, Ge39 2.44, Ge37 2.44, Ge40 2.45", "Si72": "H74 1.48, H73 1.48, Cl75 2.09, Ge46 2.37", "F76": "H77 0.93", "H77": "F76 0.93"}, "hirshfeld_charges_e": {"Ge46": -0.01, "Si72": 0.25, "F76": -0.21, "H77": 0.13}, "gap_eV": {"r²SCAN+rVV10": 1.49, "HSE06-D3(BJ)": 1.82}, "dipole_e_Å": -0.13}, {"state": "the saddle", "is": "a saddle", "energy_eV": 1.23, "lengths_Å": {"Si72–F76": 1.92, "Ge46–H77": 1.84, "F76–H77": 1.19, "Si72–Ge46": 2.66}, "angles_deg": {"H77–F76–Si72": 68, "Ge46–Si72–F76": 80, "F76–H77–Ge46": 167, "Si72–Ge46–H77": 44}, "imaginary_wavenumber_per_cm": 953, "stiff_vibrations_per_cm": [1382, 2108, 2249], "bonded_neighbours_Å": {"Ge46": "H77 1.84, Ge39 2.44, Ge40 2.45, Ge37 2.45, Si72 2.66", "Si72": "H74 1.47, H73 1.50, H77 1.85, F76 1.92, Cl75 2.05, Ge46 2.66", "F76": "H77 1.19, Si72 1.92", "H77": "F76 1.19, Ge46 1.84, Si72 1.85"}, "hirshfeld_charges_e": {"Ge46": 0.0, "Si72": 0.3, "F76": -0.15, "H77": 0.04}, "gap_eV": {"r²SCAN+rVV10": 1.5, "HSE06-D3(BJ)": 1.83}, "dipole_e_Å": -0.23}, {"state": "the path's end", "is": "a minimum", "energy_eV": -1.16, "lengths_Å": {"Si72–F76": 1.59, "Ge46–H77": 1.55, "F76–H77": 2.78, "Si72–Ge46": 4.17}, "stiff_vibrations_per_cm": [2025, 2275, 2293], "bonded_neighbours_Å": {"Ge46": "H77 1.55, Ge40 2.43, Ge37 2.44, Ge39 2.44", "Si72": "H73 1.47, H74 1.47, F76 1.59, Cl75 2.04", "F76": "Si72 1.59", "H77": "Ge46 1.55"}, "hirshfeld_charges_e": {"Ge46": 0.05, "Si72": 0.41, "F76": -0.17, "H77": -0.07}, "gap_eV": {"r²SCAN+rVV10": 1.49, "HSE06-D3(BJ)": 1.82}, "dipole_e_Å": -0.03}, {"state": "the surface after the step", "is": "a minimum", "lengths_Å": {"Ge46–H77": 1.54}, "stiff_vibrations_per_cm": [2037], "bonded_neighbours_Å": {"Ge46": "H77 1.54, Ge40 2.44, Ge39 2.44, Ge37 2.44", "H77": "Ge46 1.54"}, "hirshfeld_charges_e": {"Ge46": 0.05, "H77": -0.06}, "gap_eV": {"r²SCAN+rVV10": 1.49, "HSE06-D3(BJ)": 1.82}, "band_edges_from_the_vacuum_eV": {"r²SCAN+rVV10": {"highest_filled": -4.69, "lowest_empty": -3.2}, "HSE06-D3(BJ)": {"highest_filled": -4.87, "lowest_empty": -3.05}}, "dipole_e_Å": 0.0}, {"state": "the leaving gas", "is": "a molecule of SiH₂ClF", "lengths_Å": {"Si72–F76": 1.59}, "stiff_vibrations_per_cm": [2270, 2283], "bonded_neighbours_Å": {"Si72": "H73 1.47, H74 1.47, F76 1.59, Cl75 2.03", "F76": "Si72 1.59"}, "hirshfeld_charges_e": {"Si72": 0.44, "F76": -0.2}, "homo_lumo_gap_eV": {"r²SCAN+rVV10": 7.66, "HSE06-D3(BJ)": 8.26}}]}, "structures": {"about": "Positions in Å of the reacting groups and the atoms that hold them, with the vacuum along +z. The minima and saddles are r²SCAN+rVV10's. The slab is periodic in its plane, so two bonded atoms may be printed a cell apart.", "the path's start": "Ge37 1.99 8.09 14.09; Ge39 4.00 4.61 14.07; Ge40 6.01 8.09 14.04; Ge46 4.01 6.93 14.84; Si72 4.19 7.00 17.20; H73 5.42 6.32 17.68; H74 4.15 8.39 17.72; Cl75 2.59 6.00 18.11; F76 1.04 8.68 18.06; H77 1.39 7.82 18.15", "the saddle": "Ge37 1.99 8.09 14.03; Ge39 4.00 4.61 14.09; Ge40 6.01 8.09 14.07; Ge46 4.00 6.93 14.84; Si72 4.75 6.56 17.36; H73 5.82 5.87 16.59; H74 5.45 7.63 18.10; Cl75 4.06 4.97 18.46; F76 3.10 7.51 17.65; H77 3.32 7.36 16.49", "the path's end": "Ge37 1.99 8.08 14.06; Ge39 4.00 4.61 14.10; Ge40 6.00 8.08 14.04; Ge46 4.01 6.94 14.83; Si72 3.21 5.04 18.46; H73 4.09 4.49 17.42; H74 3.88 6.00 19.35; Cl75 2.48 3.50 19.58; F76 1.98 5.77 17.77; H77 4.05 6.99 16.38"}, "run_times": ["relaxations with the learned potential PET-MAD and D3(BJ) (75 atoms): 56 s on 8 vCPUs (AMD EPYC).", "search for the step's paths with the learned potential PET-MAD and D3(BJ) (77 atoms): 1,383 s on 16 vCPUs (Intel Xeon).", "starts for a second search with the learned potential PET-MAD and D3(BJ) (77 atoms): 144 s on 8 vCPUs (Intel Xeon).", "searches for saddles and their ends with a learned potential, and not DFT (77 atoms): 38 s on one shared H100.", "single points on a second search's paths with the learned potential PET-MAD and D3(BJ) (77 atoms): 46 s on 4 vCPUs (Intel Xeon).", "search for the lowest product with the learned potential PET-MAD and D3(BJ) (77 atoms): 107 s on 16 vCPUs (AMD EPYC).", "first guesses at the step's saddles with the learned potential PET-MAD and D3(BJ) (77 atoms): 246 s on 16 vCPUs (AMD EPYC).", "relaxations with a learned potential, and not DFT (72 atoms): 9 s on one shared H100.", "checks of the proposed structures with the learned potential PET-MAD and D3(BJ) (77 atoms): 27 s on 8 vCPUs (AMD EPYC).", "single points of a molecule or a capped cluster in HSE06-D3(BJ), ωB97M-V, r²SCAN+rVV10, in a triple-zeta basis, in PySCF, 7 runs (2 to 19 atoms): 10 to 175 s each on 8 vCPUs (AMD EPYC, Intel Xeon).", "CCSD(T) of a molecule or a capped cluster in a triple-zeta basis, with MP2 in a quadruple-zeta one, in PySCF, 5 runs (14 to 19 atoms): 386 to 3,645 s each on 16 vCPUs (AMD EPYC, Intel Xeon).", "CCSD(T) of a molecule or a capped cluster in a triple-zeta basis, with MP2 in a quadruple-zeta one, in PySCF, 2 runs (2 to 5 atoms): 10 to 14 s each on 8 vCPUs (AMD EPYC)."]}